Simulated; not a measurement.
{"formula": "Y3RuPd2", "space_group": "P4/mmm", "property": "relaxed structure and formation energy", "method": {"name": "r²SCAN", "program": "dft", "known_error": "On alloys and other crystals with few anions or none in our tests, it missed measured formation enthalpies by 0.05 eV per atom and volumes by 1.5% on average. Its competing phases and elements may have used any of our builds. Put on one zero, their energies agreed within 0.13 meV per atom in nine of ten, but about one magnetic run in fifty ended in another state."}, "notes": ["A learned potential took the relaxation's first steps, and DFT finished it. No distortion of lower symmetry was looked for, except any that an order of spins or orbitals brings, so the crystal may be unstable against one.", "The hull is built from a list of measured and predicted phases of these elements, in the same method. Most of those were relaxed by a learned potential and then loosely by DFT, which in a few left the potential's cell as it was.", "In our tests the cohesive energies of 22 transition metals missed by 0.4 eV per atom on average, and a compound carries its elements' errors in proportion.", "The states at the Fermi level are averaged over about 0.1 eV.", "A label such as Y1 counts that element's sites, in the structure's order.", "The formation energy is relative to hcp Y (ferromagnetic in r²SCAN, unlike the real metal; the moments lower that metal by about 40 meV per Y atom), hcp Ru and fcc Pd (ferromagnetic in r²SCAN, unlike the real metal; the moments lower that metal by about 10 meV per Pd atom).", "Our list of phases has no other structure of this formula, so none was compared."], "values": {"formation_energy_eV_per_atom": -0.739, "energy_above_hull_meV_per_atom": 11, "cohesive_energy_eV_per_atom": 5.22, "band_gap_eV": 0.0, "states_at_fermi_level_per_eV_per_atom": 0.44, "unenhanced_sommerfeld_coefficient_mJ_per_K2_per_mol_of_atoms": 1.03, "density_g_per_cm3": 7.75, "volume_Å3_per_atom": 20.74, "magnetic_order": "none", "dimensions_of_bonding": 3, "is_polar": false, "nearest_neighbours_Å": {"Y–Ru": 2.94, "Y–Pd": 3.0}, "neighbours": {"Y1": "8 Pd at 3.00 Å and 6 Y (4 at 3.44 and 2 at 3.60 Å)", "Y2": "4 Ru at 2.94 Å, 4 Pd at 3.05 Å and 6 Y (1 at 3.32, 4 at 3.44 and 1 at 3.60 Å)", "Ru": "8 Y at 2.94 Å, 4 Ru at 3.44 Å and 2 Pd at 3.50 Å", "Pd": "8 Y (4 at 3.00 and 4 at 3.05 Å), 5 Pd (4 at 3.44 and 1 at 3.51 Å) and 1 Ru at 3.50 Å"}, "lowest_mixture_of_other_formulas": [{"formula": "Y2RuPd", "space_group": "P4/mmm", "share_of_atoms": 0.667, "formation_energy_eV_per_atom": -0.666, "structure_is_from": "OQMD"}, {"formula": "YPd", "space_group": "Cmcm", "share_of_atoms": 0.333, "formation_energy_eV_per_atom": -0.921, "structure_is_from": "the Materials Project"}], "energy_above_that_mixture_meV_per_atom": 11}, "structure": {"cell": {"a": 3.44, "c": 10.516}, "sites": [["Y", "1a", 0, 0, 0], ["Y", "2g", 0, 0, 0.3423], ["Ru", "1d", 0.5, 0.5, 0.5], ["Pd", "2h", 0.5, 0.5, 0.1668]], "relaxed_in": "r²SCAN", "before_relaxation": {"source": "a calculated one from the Alexandria database", "space_group": "P4/mmm", "cell": {"a": 3.445, "c": 10.676}, "sites": [["Y", "1a", 0, 0, 0], ["Y", "2g", 0, 0, 0.3428], ["Ru", "1d", 0.5, 0.5, 0.5], ["Pd", "2h", 0.5, 0.5, 0.1671]]}}, "notes_on_the_results": {"notes": ["No lower state came from starting with parallel spins."]}, "run_times": {"relaxation_and_ground_state": ["The learned potential PET-MAD, first guess at the structure, which DFT may not use (6 atoms): 14 s on 4 vCPUs (AMD EPYC).", "r²SCAN single point, 5 runs (6 atoms): from 6 s (256 k-points, light settings) to 13 s (256 k-points, spin-polarised, light settings) on 4 vCPUs (AMD EPYC), summing to 50 s.", "r²SCAN relaxation (6 atoms, 324 k-points, 4 steps): 13 s on 4 vCPUs (AMD EPYC).", "r²SCAN relaxation (6 atoms, 726 k-points, 4 steps): 12 s on 16 vCPUs (AMD EPYC).", "r²SCAN single point with band energies (6 atoms, 384 k-points, bands at 168 k-points): 15 s on 4 vCPUs (AMD EPYC).", "Together these used 9.3 vCPU-minutes."]}}